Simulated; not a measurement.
{"formula": "AgSbO3", "space_group": "Fd-3m", "property": "core-level binding energy in X-ray photoemission", "of": {"line": "O 1s"}, "method": {"name": "HSE06 without the valence electrons' spin–orbit coupling, with a core electron taken out of one atom in a supercell of 80 atoms, and the valence electrons relaxed (ΔSCF)", "program": "dft", "known_error": "In our tests without moments, this calculation in HSE06 missed 25 measured lines of B to Ti by 0.45 eV on average, mostly on the low side."}, "notes": ["The hole leaves the supercell charged. The DFT code adds 0.47 eV for its periodic images, with the electrons' permittivity of 4.2 that it gives in r²SCAN.", "Counted from the valence band's top, an energy tells as much of that top as of the atom's charge, and a spectrum that is counted from the Fermi level would lie higher.", "The energies are the calculation's own, with no measured line to set their scale. In the supercell, the DFT code's search for a lower state of the electrons was off. Satellites, vibrations and surfaces are left out.", "The remaining notes are on the crystal's structure and ground state.", "r²SCAN puts Cu's and Ag's filled d levels too high, so such a compound's gap is typically 0.8 to 1.5 eV too narrow, and can close.", "With spin–orbit coupling a gap in r²SCAN is usually too narrow, so it needn't be nearer the real one than the gap without."], "values": {"binding_energy_from_the_valence_band_top_eV": 527.32, "counted_from": "the valence band's top"}, "structure": {"origin_choice": 2, "cell": {"a": 10.285}, "sites": [["Ag", "16c", 0, 0, 0], ["Sb", "16d", 0.5, 0.5, 0.5], ["O", "48f", 0.4257, 0.125, 0.125]], "relaxed_in": "r²SCAN", "starting_structure": "a measured one from the Crystallography Open Database"}, "ground_state": {"method": "r²SCAN", "program": "dft", "energy_above_hull_meV_per_atom": 0, "magnetic_order": "none"}, "notes_on_the_results": {"notes": ["The same calculation in plain r²SCAN gives 528.92 eV. Part of that difference is the core's own, and alike in all of the element's crystals."]}, "run_times": {"this_property": ["HSE06 single point (20 atoms, 32 k-points): 31 s on 16 vCPUs (AMD EPYC).", "r²SCAN DFPT permittivity and Born charges with their ground state (20 atoms, 5×5×5 k-mesh, 6×6×6 k-mesh for the field's response in a reduced basis): 2.2 min on 16 vCPUs (AMD EPYC).", "pydefect, image-charge correction: 2 s on 4 vCPUs (AMD EPYC).", "HSE06 ΔSCF core-level binding energy from a ground state and a spin-polarised core-hole run (80 atoms, 2×2×2 k-mesh): 44 min on 32 vCPUs (Intel Xeon).", "r²SCAN single point (20 atoms, 32 k-points): 5 s on 4 vCPUs (Intel Xeon).", "r²SCAN ΔSCF core-level binding energy from a ground state and a spin-polarised core-hole run (80 atoms, 2×2×2 k-mesh): 2.6 min on 16 vCPUs (Intel Xeon).", "Together these used 25 vCPU-hours."]}}